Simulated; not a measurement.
{"formula": "InSe", "space_group": "P-6m2", "property": "second-order optical susceptibility", "method": {"name": "r²SCAN perturbation theory to third order, for the electrons at low frequency with the ions held, on the structure from r²SCAN+rVV10", "program": "The DFT code, with our own scripts for the figures over directions", "known_error": "In our tests on CdTe, ZnGeP₂, GaAs and ZnO, whose gaps in r²SCAN are under 1.5 eV, the largest entries were 1.2, 1.2, 1.35 and 3.2 times those measured with infrared light (ZnO's by Zu et al., arXiv:2304.14532), and a smaller entry was far rougher."}, "notes": ["The response has local fields but no excitons, and keeps r²SCAN's own gap, which is about 0.8 eV on its k-mesh, though a mesh can miss the band edges.", "d is half of χ⁽²⁾, in Voigt's notation with x along a and z along c. Symmetry, and Kleinman's at low frequency, gives the entries that aren't listed, and all change sign in the inverted crystal.", "A powder's d is Kurtz and Perry's root mean square over orientations, which ignores phase matching. The largest d is a size, without its sign.", "Miller's ratio is the powder's d over the cube of the mean linear susceptibility.", "A direction in square brackets is a lattice vector's."], "caution": "Some of these results are doubtful; see the notes after them.", "values": {"powder_d_pm_per_V": 26.9, "largest_d_with_pump_and_harmonic_polarised_alike_pm_per_V": 38.9, "light_polarised_for_that_d": "along [1 −1 0]", "d_pm_per_V": {"d22": -38.9}, "refractive_indices_for_light_polarised": {"across c": 2.71, "along c": 2.645}, "miller_ratio_pm_per_V": 0.111}, "structure": {"cell": {"a": 4.019, "c": 16.835}, "sites": [["In", "2g", 0, 0, 0.0827], ["In", "2h", "1/3", "2/3", 0.4173], ["Se", "2g", 0, 0, 0.342], ["Se", "2i", "2/3", "1/3", 0.158]], "relaxed_in": "r²SCAN+rVV10", "starting_structure": "a calculated one from the Materials Project"}, "ground_state": {"method": "r²SCAN+rVV10", "program": "dft", "energy_above_hull_meV_per_atom": 0, "magnetic_order": "none"}, "notes_on_the_results": {"notes": ["The k-points, the basis and the real-space grids leave an error of up to about 6% of the largest entry of χ⁽²⁾. That is the program's own bound, whose part from the k-points was 2 to 25 times the true error in our tests.", "The remaining notes are on the crystal's structure and ground state.", "At its size, the gap in r²SCAN+rVV10 is typically 20 to 40% too narrow, by our tests, and can be under half the real one."]}, "run_times": {"this_property": ["r²SCAN DFPT Raman tensors and χ⁽²⁾ with their ground state (8 atoms, 72 k-points, 576-point k-mesh for the field's response in a reduced basis): 44 min on 16 vCPUs (AMD EPYC).", "r²SCAN DFPT Raman tensors and χ⁽²⁾ with their ground state (8 atoms, 128 k-points, 2,904-point k-mesh for the field's response in a reduced basis): 50 min on 32 vCPUs (Intel Xeon).", "Together these used 38 vCPU-hours."]}}